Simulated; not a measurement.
{"formula": "Ti(SO4)2·2H2O", "space_group": "P2_1/c", "property": "refractive index and optical absorption", "method": {"name": "r²SCAN+rVV10 by independent particles, moved to HSE06's gap, without excitons, local fields, phonons or spin–orbit coupling", "program": "dft", "known_error": "In our tests on 54 crystals with direct gaps over 1.2 eV, it missed the refractive index measured below the gap by 3% on average, while Abbe numbers were about a quarter too high, and absorption near the edge was often only half the measured."}, "notes": ["Local fields would lower the index and the absorption most for light polarised perpendicular to its layers. In our tests on four layered semiconductors, that index less the one within the layers was 0.2 to 0.6 too high, so a large birefringence may be half the real one, and a small one many times too small or of the wrong sign.", "The onsets share the error of HSE06's gap. In our tests on 35 oxides of early transition metals to which it gave over 4 eV, HSE06's gap was always wider than the measured one, mostly an edge of absorption, by 1.0 eV on average.", "The remaining notes are on the crystal's structure and ground state.", "The gap in r²SCAN+rVV10 is typically 20 to 30% too narrow, by our tests."], "structure": {"cell": {"a": 6.994, "b": 5.439, "c": 9.681, "beta": 107.56}, "sites": [["Ti", "2a", 0, 0, 0], ["H", "4e", 0.2597, 0.1592, 0.4694], ["H", "4e", 0.3739, 0.1541, 0.0966], ["S", "4e", 0.2491, 0.7623, 0.7967], ["O", "4e", 0.0708, 0.6563, 0.3428], ["O", "4e", 0.1607, 0.7357, 0.6328], ["O", "4e", 0.2391, 0.2153, 0.0386], ["O", "4e", 0.3193, 0.5258, 0.8593], ["O", "4e", 0.4001, 0.5475, 0.326]], "relaxed_in": "r²SCAN+rVV10", "starting_structure": "a guess, made by putting other elements into another crystal's structure, and relaxing or resizing it with learned potentials"}, "values": {"refractive_index_at_long_wavelengths": 1.76, "electronic_permittivity": 3.08, "refractive_index_at_589_nm": 1.8, "refractive_index_at_589_nm_by_polarisation": {"along b": 1.76, "nearly perpendicular to the bc plane": 1.8, "at 3° from c": 1.84}, "birefringence_at_long_wavelengths": 0.056, "birefringence_at_589_nm": 0.072, "abbe_number": 24, "onset_of_direct_absorption_at_1_per_μm_eV": 4.17, "onset_above_band_gap_eV": 0.05, "onset_of_direct_absorption_at_10_per_μm_eV": 4.37, "direct_absorption_at_589_nm_per_μm": 0, "efficiency_of_an_ideal_solar_cell_0.5_μm_thick_by_direct_absorption_percent": 0.0}, "ground_state": {"method": "r²SCAN+rVV10", "program": "dft", "energy_above_hull_meV_per_atom": 3, "magnetic_order": "none"}, "notes_on_the_results": {"notes": ["Every transition is moved up by 1.27 eV, which makes the least direct gap 4.12 eV, as in HSE06. That is also its band gap.", "The transition across r²SCAN+rVV10's least direct gap, at Γ, is weak: its Kane energy 2|p|²/m is 0.02 eV, as a mean over polarisations. The first transition at that point whose mean Kane energy is 1 eV or more lies 0.83 eV higher.", "Some polarisation reaches 1 per μm at 4.15 eV, and at 4.29 eV all of them do, a spread of 0.14 eV. The first polarisation lies at 40° from a and the last at 25° from c, 88° apart.", "Up to 11 eV, the mean ε₂, smoothed by 0.1 eV, has 5 peaks, of which the lowest in energy and the most prominent are 4.1 at 4.9 eV, 2.0 at 5.9 eV, 2.2 at 7.2 eV and 1.8 at 9.0 eV."]}, "run_times": {"this_property": ["HSE06 single point with band energies (34 atoms, 36 k-points, bands at 4 k-points): 20 s on 16 vCPUs (AMD EPYC).", "r²SCAN+rVV10 single point with independent-particle optics (34 atoms, 48 k-points, 24-point k-mesh for the optics, 183 bands, k·p interpolation between the k-points): 18 s on 16 vCPUs (AMD EPYC).", "r²SCAN+rVV10 single point with independent-particle optics (34 atoms, 48 k-points, 1 k-point for the optics, 59 empty bands): 16 s on 16 vCPUs (Intel Xeon).", "Together these used 14 vCPU-minutes."]}}